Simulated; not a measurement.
{"formula": "Ba2Zr7O16", "space_group": "R-3", "property": "point defect", "of": {"defect": "Ba on Zr's site", "site": ["Zr", "18f", 0.0021, 0.3689, 0.8837]}, "method": {"name": "HSE06 supercell at one k-point, with the atoms held where r²SCAN left them after a search in PBEsol, and corrected for its size", "program": "VASP 6.6.1, with our DFT code for the band gap and the permittivities, and pydefect 0.10.1 for the correction", "known_error": "This sort of defect wasn't checked systematically, but donors' levels deeper than 0.1 eV were 0.3 eV from measured ones on average, and anion vacancies' 0.5 eV; it binds localised holes less deeply than our study in r²SCAN, by up to 2 eV in the widest gaps."}, "notes": ["VASP then ran HSE06 on six of the defect's structures and on the perfect cell, with the atoms held. Those are the states that were stable in r²SCAN or might become so, and the hybrid hasn't tested any other charge. The valence-band top is the perfect cell's highest level, moved by r²SCAN's step from its k-point to the true top, and the gap of 5.4 eV is HSE06's by our DFT code.", "This Ba has no valence electron left to give once the defect's charge is −2, so at 0 and +2 the further holes are on the host's atoms. Only the nearest neighbours are listed, so longer bonds may be left out.", "The remaining notes are on the crystal's structure and ground state.", "The gap in r²SCAN is typically 20 to 30% too narrow, by our tests."], "caution": "Some of these results are doubtful; see the notes after them.", "structure": {"cell": {"a": 6.479, "c": 27.197}, "sites": [["Ba", "6c", 0, 0, 0.3337], ["Zr", "3a", 0, 0, 0], ["Zr", "18f", 0.0021, 0.3689, 0.8837], ["O", "6c", 0, 0, 0.2342], ["O", "6c", 0, 0, 0.4315], ["O", "18f", 0.0054, 0.2693, 0.9551], ["O", "18f", 0.0132, 0.2889, 0.1374]], "relaxed_in": "r²SCAN", "starting_structure": "a calculated one from the Materials Project"}, "values": {"host_band_gap_eV": 5.42, "stable_charges": null, "transition_levels": [{"charges": "+2/+1", "above_valence_band_eV": null, "below_conduction_band_eV": null}, {"charges": "+1/0", "above_valence_band_eV": null, "below_conduction_band_eV": null}, {"charges": "0/-2", "above_valence_band_eV": 1.6, "below_conduction_band_eV": 3.83}]}, "ground_state": {"method": "r²SCAN", "program": "our DFT code", "energy_above_hull_meV_per_atom": 34, "magnetic_order": "none"}, "notes_on_the_results": {"notes": ["Charges from +2 to −2 were calculated, in a supercell of 75 atoms whose images lie 9.8 Å apart. There, at one mean-value k-point, away from Γ, VASP relaxed 20 defect structures with PBEsol, and then, with r²SCAN, the best at each charge that the defect held. A relaxation stops, often at its first step in the second functional, once it is predicted to gain under 4 meV more in the first or 8 meV in the second, and that gain is counted. One that runs out of steps may have up to 50 meV left. The size correction (after Kumagai and Oba) uses a static permittivity of 21 to 24 by axis. Of two sites it is on the one that is lowest at a charge of −2, by 0.65 eV in PBEsol. Its other charges were started only there, and on another site its levels may differ.", "The study in r²SCAN has these doubts. At a charge of +1, but for the move of the valence-band top to HSE06's, holes are bound hardly more deeply than in the perfect crystal, if at all, and may lie on the host. So that charge isn't counted. By this method a hole also traps itself in the perfect crystal, by 0.58 eV, so no more than the rest of its depth binds it to the defect. Whether a charge more positive than 0 is stable isn't known, since that turns on an energy that this method can't give. The hybrid ran only on its structures, so a level beside a charge of +1 isn't settled here either.", "As the Fermi level rises through the gap, the defect's charge seems to go from +2 to +1, then 0, then −2. (+2/+1) isn't settled, and came out 0.68 eV above the valence-band top and 4.74 eV below the conduction-band bottom. (+1/0) isn't settled, and came out 0.88 eV above the valence-band top and 4.54 eV below the conduction-band bottom. (0/−2) lies 1.60 eV above the valence-band top and 3.83 eV below the conduction-band bottom. It takes more than one electron at once (negative U), and there the charge −1 lies 0.17 eV higher.", "Counting from the valence-band top, the study from r²SCAN's energies, in the same gap, has (+2/+1) at 0.35 eV; (+1/0) at 1.02 eV; (0/−1) at 1.46 eV; (−1/−2) at 1.58 eV. That study's energy at a charge of −1 isn't plain r²SCAN's, whose self-interaction tends to spread a carrier. The trapped hole's energy is taken from its orbital, as calculated in the same structure without that carrier. Not all of that study's levels are settled.", "At a charge of −2, it has 7 O at 2.42 to 2.75 Å, where Zr had 7 O at 2.05 to 2.34 Å, and lies 0.3 Å off the site. At a charge of 0, it has 6 O at 2.41 to 2.63 Å, where Zr had 7 O at 2.05 to 2.34 Å (of which 1 O is now 2.94 Å away), and one O atom has moved 1.2 Å away from the defect's site, and two O have formed a bond of 1.51 Å. At a charge of +1, with one unpaired electron and 85% of the atoms' spin on two O, it has 6 O at 2.41 to 2.62 Å, where Zr had 7 O at 2.05 to 2.34 Å (of which 1 O is now 2.99 Å away), and lies 0.3 Å off the site, and one O atom has moved 1.2 Å away from the defect's site, and two O have formed a bond of 1.49 Å. At a charge of +2, it has 8 O at 2.46 to 2.80 Å, where Zr had 7 O at 2.05 to 2.34 Å, and one O atom has moved 2.5 Å off its site, and two O have formed a bond of 1.49 Å.", "At a charge of 0, HSE06 leaves a force of 1.1 eV/Å, net of any in the perfect cell, on an atom, so that state might gain up to some tenths of an eV by relaxing. With self-interaction taken out, the study in r²SCAN traps a hole 1.58 eV from the valence-band top, at a charge of −1. Methods can differ by half an eV or more on such a carrier, even on one structure.", "HSE06 often makes so wide a gap too narrow, by a few tenths of an eV or, in the widest, by over 2 eV, so levels may lie further from one edge or both than is given, and one just inside the true gap may be missed."]}, "run_times": {"this_property": ["Our DFT code, r²SCAN single point (25 atoms, 32 k-points): 13 s on 4 vCPUs (Intel Xeon Platinum 8259CL).", "Our DFT code, HSE06 single point with band energies (25 atoms, 25 k-points, bands at 4 k-points): 82 s on 16 vCPUs (AMD EPYC).", "Our DFT code, r²SCAN single point with band energies (25 atoms, 81 k-points, bands at 4 k-points): 16 s on 4 vCPUs (AMD EPYC).", "Our DFT code, r²SCAN DFPT Γ-point phonons, permittivity and Born charges with their ground state (25 atoms, 32 k-points, further k-points of its own for the field's response): 55 s on 16 vCPUs (Intel Xeon).", "pydefect, finite-size charge corrections, 30 runs: 1 to 3 s each on 4 vCPUs, summing to 72 s.", "Its runs, timed or not, include those on the perfect crystal, and the semilocal search for the defect's structures."]}}